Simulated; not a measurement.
{"material": "amorphous La₀.₇Si₀.₃O₁.₆₅ on Si", "family": "amorphous insulators on silicon, germanium and other cubic channels", "design": {"channel": "Si", "host": "La", "guest": "Si", "share": 0.3, "nitrogen": 0}, "what": "one periodic stack of amorphous La₀.₇Si₀.₃O₁.₆₅ and Si(001), with two interfaces", "formula": "La28O82Si100", "method": "A stack is periodic, with two abrupt interfaces on Si(001), and has no native oxide, interlayer, hydrogen or fixed charge. The insulator has just enough extra anions to take the electrons of the faces' cut bonds. The insulator was melted and quenched between the faces by the learned potential PET-MAD, with every mass set to 25 u, under restraints that keep the channel whole, its back bonds free of anions, the anions apart and the film unpolarised. Then r²SCAN relaxed it for up to about eight steps at one k-point, with the channel's inner planes held, and lined up the two sides by the potentials at their atoms. The insulator's edges are medians over 6 cells of the glass alone, which PET-MAD quenched and r²SCAN relaxed. They are from PBE0 with 1/ε∞ of exact exchange, in one snapshot of PET-MAD's zero-point and 300 K vibrations. The channel's edges are HSE06's at r²SCAN's lattice, with the valence edge raised as spin–orbit coupling raises r²SCAN's. The code is our DFT code, but for the channel's lattice and spin–orbit shift and the glass's ε∞, which are VASP's.", "check_against_measurements": {"summary": "This method failed its check, against internal photoemission from one group on 12 channels and photoemission from seven groups on silicon. Between channels, a change in the insulator's conduction edge over the channel's valence edge was 0.68 eV off (root mean square), where 0.5 was allowed and predicting no change gives 0.70. A change of insulator was 0.69 eV off for electrons, against 0.64, and 0.87 for holes, against 0.92. Without silica, both were about twice as far off as predicting no change. Against internal photoemission, the conduction edges of insulators other than silica lay 0.5 eV too low on silicon, on average, and 0.5 eV too high on germanium. Barriers for holes were 0.7 eV too high on average, and Al₂O₃'s and HfO₂'s on silicon 0.9 to 2.3 eV too high. Nine of the alloy channels weren't compared, SiGe among them. The channel's gap, which the barrier for electrons subtracts, is unchecked, as are the density, the permittivity and the bonds.", "properties": {}}, "caveats": ["The potential feels no long-range field, and it sets where the ions near the interface end up, and so the interface's dipole. Melting eight pairs again in r²SCAN moved their mean barriers by up to 0.7 eV, and the standard errors leave that out.", "A stack has a gap if r²SCAN gives it over 0.3 eV at its one k-point. The others are averaged in, and the mean is unsound if they are the majority.", "By our own rule, a cell is partly crystallised if its cations' strongest Bragg peak is over half a perfect crystal's. Glassy ones have 0.15 to 0.4 of it, and some lie between.", "The hybrid's gaps of these glasses can miss those of real films by about 2 eV either way. Silica's is 9.9 eV against a measured 8.9 (Afanas'ev and Stesmans, 2000)."], "against_photoemission": "This very pair wasn't compared. In the check's AlLaO₃ on Si, the insulator's conduction edge over the channel's valence edge is within 0.1 eV of one group's measured value, and the barrier for holes is 0.36 eV above what follows from that group's gap of the insulator. In the check's LaLuO₃ on Si, the insulator's conduction edge over the channel's valence edge is 0.12 eV below one group's measured value, and the barrier for holes is 0.21 eV above what follows from that group's gap of the insulator. In the check's LaScO₃ on Si, the insulator's conduction edge over the channel's valence edge is 0.18 eV below one group's measured value, and the barrier for holes is within 0.1 eV of what follows from that group's gap of the insulator. This design may miss by another amount.", "this_stack": {"electron_barrier_ev": 1.775, "hole_barrier_ev": 3.148, "r2scan_gap_at_one_k_point_ev": 1.242}, "mean_of_all_stacks": {"electron_barrier_ev": 2.28, "hole_barrier_ev": 2.641, "percent_with_a_gap": 90.0}, "partly_crystallised": false, "strongest_bragg_peak_of_the_cations": 0.342, "mean_atom_of_the_channel_faces": {"bonds_to_insulator_anions": 2.062, "bonds_to_insulator_cations": 0.0, "bonds_along_the_face": 0.0, "share_with_under_four_bonds": 0.0}, "largest_force_left_ev_angstrom": 0.244, "quench_ps": 13.8, "structure_from_learned_potential": {"lattice_angstrom": [[10.88, 0.0, 0.0], [0.0, 10.88, 0.0], [0.0, 0.0, 31.064]], "sites_fractional": [["Si", 0.9754, 0.9835, 0.4394], ["Si", 0.2911, 0.2751, 0.4362], ["Si", 0.9847, 0.4734, 0.44], ["Si", 0.2666, 0.7728, 0.4425], ["Si", 0.4796, 0.9792, 0.4379], ["Si", 0.775, 0.2654, 0.4365], ["Si", 0.4882, 0.487, 0.4337], ["Si", 0.7807, 0.7615, 0.4359], ["Si", 0.1301, 0.371, 0.396], ["Si", 0.3834, 0.125, 0.3931], ["Si", 0.1236, 0.8761, 0.3974], ["Si", 0.3716, 0.6306, 0.3955], ["Si", 0.6291, 0.3721, 0.3938], ["Si", 0.8771, 0.1234, 0.3928], ["Si", 0.626, 0.8695, 0.3961], ["Si", 0.884, 0.6176, 0.3941], ["Si", 0.0043, 0.249, 0.3505], ["Si", 0.248, 0.0014, 0.3516], ["Si", 0.0039, 0.7504, 0.3511], ["Si", 0.2484, 0.5022, 0.3514], ["Si", 0.5046, 0.2501, 0.3493], ["Si", 0.7476, 0.9988, 0.3508], ["Si", 0.5006, 0.7489, 0.3508], ["Si", 0.7503, 0.5012, 0.3504], ["Si", 0.125, 0.125, 0.3065], ["Si", 0.375, 0.375, 0.3065], ["Si", 0.125, 0.625, 0.3065], ["Si", 0.375, 0.875, 0.3065], ["Si", 0.625, 0.125, 0.3065], ["Si", 0.875, 0.375, 0.3065], ["Si", 0.625, 0.625, 0.3065], ["Si", 0.875, 0.875, 0.3065], ["Si", 0.0, 0.0, 0.2627], ["Si", 0.25, 0.25, 0.2627], ["Si", 0.0, 0.5, 0.2627], ["Si", 0.25, 0.75, 0.2627], ["Si", 0.5, 0.0, 0.2627], ["Si", 0.75, 0.25, 0.2627], ["Si", 0.5, 0.5, 0.2627], ["Si", 0.75, 0.75, 0.2627], ["Si", 0.125, 0.375, 0.2189], ["Si", 0.375, 0.125, 0.2189], ["Si", 0.125, 0.875, 0.2189], ["Si", 0.375, 0.625, 0.2189], ["Si", 0.625, 0.375, 0.2189], ["Si", 0.875, 0.125, 0.2189], ["Si", 0.625, 0.875, 0.2189], ["Si", 0.875, 0.625, 0.2189], ["Si", 0.0, 0.25, 0.1751], ["Si", 0.25, 0.0, 0.1751], ["Si", 0.0, 0.75, 0.1751], ["Si", 0.25, 0.5, 0.1751], ["Si", 0.5, 0.25, 0.1751], ["Si", 0.75, 0.0, 0.1751], ["Si", 0.5, 0.75, 0.1751], ["Si", 0.75, 0.5, 0.1751], ["Si", 0.125, 0.125, 0.1313], ["Si", 0.375, 0.375, 0.1313], ["Si", 0.125, 0.625, 0.1313], ["Si", 0.375, 0.875, 0.1313], ["Si", 0.625, 0.125, 0.1313], ["Si", 0.875, 0.375, 0.1313], ["Si", 0.625, 0.625, 0.1313], ["Si", 0.875, 0.875, 0.1313], ["Si", 0.9974, 0.002, 0.0874], ["Si", 0.2484, 0.251, 0.0877], ["Si", 0.0026, 0.4962, 0.0865], ["Si", 0.2496, 0.7499, 0.0873], ["Si", 0.4984, 0.9988, 0.0866], ["Si", 0.7524, 0.25, 0.0862], ["Si", 0.4997, 0.4978, 0.0871], ["Si", 0.7488, 0.7513, 0.0873], ["Si", 0.1268, 0.3706, 0.0408], ["Si", 0.3699, 0.1253, 0.0443], ["Si", 0.1241, 0.8771, 0.0452], ["Si", 0.3708, 0.6216, 0.0432], ["Si", 0.6186, 0.3664, 0.0426], ["Si", 0.8776, 0.1261, 0.0407], ["Si", 0.6263, 0.8771, 0.0415], ["Si", 0.8741, 0.6221, 0.0452], ["Si", 0.0267, 0.2228, 0.9957], ["Si", 0.2316, 0.0162, 0.0006], ["Si", 0.9804, 0.7696, 0.0045], ["Si", 0.2785, 0.47, 0.9988], ["Si", 0.4989, 0.235, 0.9977], ["Si", 0.7318, 0.0237, 0.9974], ["Si", 0.5143, 0.7295, 0.0018], ["Si", 0.7239, 0.5169, 0.0046], ["Si", 0.6417, 0.6182, 0.5099], ["O", 0.5833, 0.0303, 0.654], ["O", 0.3636, 0.8775, 0.7716], ["O", 0.0527, 0.2668, 0.5329], ["Si", 0.3305, 0.2403, 0.6209], ["O", 0.6623, 0.6078, 0.8279], ["O", 0.8478, 0.3129, 0.7108], ["O", 0.1269, 0.8965, 0.8946], ["O", 0.0424, 0.1682, 0.7479], ["O", 0.8674, 0.5161, 0.7635], ["O", 0.0859, 0.6047, 0.8757], ["La", 0.0169, 0.7091, 0.5304], ["O", 0.3938, 0.5199, 0.5519], ["O", 0.426, 0.2897, 0.8312], ["La", 0.9082, 0.8783, 0.9125], ["O", 0.9722, 0.2818, 0.951], ["La", 0.6856, 0.9126, 0.7171], ["O", 0.2551, 0.2238, 0.4829], ["La", 0.2092, 0.4243, 0.5277], ["O", 0.3539, 0.373, 0.644], ["O", 0.2225, 0.7329, 0.4907], ["O", 0.549, 0.0542, 0.8523], ["O", 0.7469, 0.022, 0.9435], ["La", 0.3574, 0.3405, 0.9081], ["O", 0.6435, 0.3427, 0.7531], ["La", 0.503, 0.9965, 0.9298], ["O", 0.9388, 0.8355, 0.63], ["O", 0.7357, 0.1942, 0.4796], ["O", 0.4772, 0.9453, 0.5795], ["O", 0.3017, 0.6837, 0.8491], ["La", 0.9409, 0.0335, 0.7922], ["O", 0.2991, 0.6583, 0.7086], ["La", 0.1755, 0.0954, 0.5327], ["O", 0.8164, 0.2361, 0.7982], ["Si", 0.8019, 0.4976, 0.5845], ["La", 0.379, 0.9675, 0.6943], ["O", 0.1697, 0.6199, 0.5729], ["O", 0.7273, 0.5499, 0.6257], ["O", 0.7017, 0.5198, 0.5432], ["La", 0.0441, 0.3855, 0.7519], ["O", 0.8746, 0.8717, 0.4532], ["O", 0.0911, 0.4076, 0.6828], ["O", 0.9624, 0.8212, 0.7931], ["La", 0.448, 0.3286, 0.7149], ["O", 0.842, 0.4005, 0.8743], ["O", 0.2703, 0.3309, 0.7673], ["La", 0.7524, 0.1994, 0.6485], ["O", 0.2497, 0.4459, 0.8435], ["O", 0.768, 0.4797, 0.9566], ["O", 0.3827, 0.3656, 0.9867], ["La", 0.8426, 0.2071, 0.8951], ["O", 0.2778, 0.1427, 0.6554], ["La", 0.0698, 0.1087, 0.6809], ["O", 0.4838, 0.2066, 0.9437], ["O", 0.0399, 0.7139, 0.694], ["Si", 0.1464, 0.0254, 0.8682], ["O", 0.3706, 0.8803, 0.4514], ["Si", 0.7629, 0.2507, 0.7496], ["Si", 0.1905, 0.5867, 0.8396], ["La", 0.6588, 0.9243, 0.5274], ["O", 0.232, 0.5159, 0.9506], ["O", 0.5627, 0.548, 0.474], ["O", 0.8649, 0.9018, 0.5529], ["O", 0.441, 0.495, 0.7886], ["Si", 0.4328, 0.6627, 0.6853], ["O", 0.5184, 0.5423, 0.6935], ["La", 0.1576, 0.796, 0.7578], ["O", 0.7961, 0.7387, 0.6931], ["O", 0.6219, 0.6255, 0.9911], ["O", 0.6069, 0.1136, 0.998], ["O", 0.0103, 0.0933, 0.8722], ["La", 0.5237, 0.4731, 0.6086], ["O", 0.4641, 0.1875, 0.6036], ["La", 0.3665, 0.0791, 0.8053], ["O", 0.2489, 0.2587, 0.5787], ["Si", 0.3453, 0.393, 0.806], ["O", 0.8811, 0.8685, 0.9861], ["O", 0.9279, 0.5652, 0.5749], ["O", 0.7842, 0.984, 0.8533], ["O", 0.2689, 0.104, 0.8799], ["O", 0.4395, 0.1221, 0.7368], ["La", 0.3525, 0.7269, 0.5587], ["O", 0.401, 0.6621, 0.6333], ["La", 0.8667, 0.2008, 0.5364], ["O", 0.8776, 0.3709, 0.4529], ["La", 0.6356, 0.6301, 0.9086], ["O", 0.5661, 0.723, 0.5352], ["O", 0.7364, 0.1162, 0.729], ["O", 0.3804, 0.3931, 0.452], ["La", 0.6389, 0.3998, 0.8286], ["O", 0.6143, 0.3333, 0.6625], ["Si", 0.543, 0.0584, 0.6038], ["O", 0.1573, 0.9959, 0.8161], ["O", 0.673, 0.0913, 0.5796], ["La", 0.8899, 0.6414, 0.8202], ["La", 0.2434, 0.7427, 0.9286], ["O", 0.5871, 0.832, 0.8723], ["O", 0.0439, 0.5312, 0.4833], ["La", 0.1602, 0.5723, 0.651], ["Si", 0.6447, 0.9414, 0.8414], ["O", 0.0186, 0.0429, 0.4845], ["O", 0.9512, 0.0768, 0.6074], ["O", 0.4728, 0.7626, 0.9518], ["O", 0.5119, 0.7807, 0.7024], ["O", 0.5239, 0.4585, 0.891], ["Si", 0.9622, 0.9341, 0.591], ["O", 0.1776, 0.9494, 0.7052], ["O", 0.7495, 0.7002, 0.4849], ["O", 0.1251, 0.5925, 0.793], ["O", 0.1288, 0.1164, 0.9813], ["O", 0.8416, 0.6834, 0.8975], ["La", 0.9653, 0.5097, 0.9307], ["La", 0.483, 0.7154, 0.7999], ["O", 0.8059, 0.3479, 0.5897], ["O", 0.5339, 0.0249, 0.4827], ["O", 0.0986, 0.9052, 0.5706], ["O", 0.0452, 0.714, 0.9601], ["Si", 0.9272, 0.8037, 0.6814], ["La", 0.7428, 0.5193, 0.7025], ["O", 0.6383, 0.8896, 0.7919], ["O", 0.9142, 0.939, 0.7052], ["O", 0.3046, 0.9459, 0.9619]]}, "structure_after_r2scan": {"lattice_angstrom": [[10.88, 0.0, 0.0], [0.0, 10.88, 0.0], [0.0, 0.0, 31.064]], "sites_fractional": [["Si", 0.9658, 0.9806, 0.4395], ["Si", 0.2858, 0.278, 0.4376], ["Si", 0.9889, 0.4748, 0.4383], ["Si", 0.2646, 0.7796, 0.443], ["Si", 0.4896, 0.9717, 0.4388], ["Si", 0.7699, 0.2771, 0.4352], ["Si", 0.4855, 0.4875, 0.4313], ["Si", 0.7752, 0.7569, 0.4353], ["Si", 0.1301, 0.3696, 0.3946], ["Si", 0.3848, 0.1235, 0.3971], ["Si", 0.1218, 0.8807, 0.3978], ["Si", 0.3669, 0.6332, 0.396], ["Si", 0.6276, 0.3781, 0.3912], ["Si", 0.8699, 0.1252, 0.394], ["Si", 0.6249, 0.8647, 0.394], ["Si", 0.8852, 0.6186, 0.3937], ["Si", 0.0017, 0.2467, 0.3505], ["Si", 0.2508, 0.0035, 0.3524], ["Si", 0.0044, 0.7523, 0.3509], ["Si", 0.2481, 0.5021, 0.3509], ["Si", 0.5019, 0.2481, 0.35], ["Si", 0.747, 0.9981, 0.3504], ["Si", 0.4974, 0.7462, 0.3498], ["Si", 0.7525, 0.5033, 0.3491], ["Si", 0.125, 0.125, 0.3065], ["Si", 0.375, 0.375, 0.3065], ["Si", 0.125, 0.625, 0.3065], ["Si", 0.375, 0.875, 0.3065], ["Si", 0.625, 0.125, 0.3065], ["Si", 0.875, 0.375, 0.3065], ["Si", 0.625, 0.625, 0.3065], ["Si", 0.875, 0.875, 0.3065], ["Si", 0.0, 0.0, 0.2627], ["Si", 0.25, 0.25, 0.2627], ["Si", 0.0, 0.5, 0.2627], ["Si", 0.25, 0.75, 0.2627], ["Si", 0.5, 0.0, 0.2627], ["Si", 0.75, 0.25, 0.2627], ["Si", 0.5, 0.5, 0.2627], ["Si", 0.75, 0.75, 0.2627], ["Si", 0.125, 0.375, 0.2189], ["Si", 0.375, 0.125, 0.2189], ["Si", 0.125, 0.875, 0.2189], ["Si", 0.375, 0.625, 0.2189], ["Si", 0.625, 0.375, 0.2189], ["Si", 0.875, 0.125, 0.2189], ["Si", 0.625, 0.875, 0.2189], ["Si", 0.875, 0.625, 0.2189], ["Si", 0.0, 0.25, 0.1751], ["Si", 0.25, 0.0, 0.1751], ["Si", 0.0, 0.75, 0.1751], ["Si", 0.25, 0.5, 0.1751], ["Si", 0.5, 0.25, 0.1751], ["Si", 0.75, 0.0, 0.1751], ["Si", 0.5, 0.75, 0.1751], ["Si", 0.75, 0.5, 0.1751], ["Si", 0.125, 0.125, 0.1313], ["Si", 0.375, 0.375, 0.1313], ["Si", 0.125, 0.625, 0.1313], ["Si", 0.375, 0.875, 0.1313], ["Si", 0.625, 0.125, 0.1313], ["Si", 0.875, 0.375, 0.1313], ["Si", 0.625, 0.625, 0.1313], ["Si", 0.875, 0.875, 0.1313], ["Si", 0.9972, 0.0031, 0.0879], ["Si", 0.2482, 0.2519, 0.0881], ["Si", 0.0017, 0.4986, 0.0865], ["Si", 0.2486, 0.7507, 0.0874], ["Si", 0.4986, 0.9995, 0.0867], ["Si", 0.7516, 0.2515, 0.0866], ["Si", 0.4993, 0.4987, 0.0875], ["Si", 0.7481, 0.7519, 0.0873], ["Si", 0.1278, 0.3744, 0.0416], ["Si", 0.3714, 0.1277, 0.0449], ["Si", 0.1248, 0.8803, 0.0454], ["Si", 0.3707, 0.6228, 0.0437], ["Si", 0.6194, 0.3695, 0.0429], ["Si", 0.8789, 0.1294, 0.0417], ["Si", 0.6263, 0.8788, 0.0415], ["Si", 0.8749, 0.6259, 0.0446], ["Si", 0.028, 0.228, 0.9972], ["Si", 0.2322, 0.0207, 0.0011], ["Si", 0.9785, 0.7779, 0.0043], ["Si", 0.28, 0.4715, 0.9987], ["Si", 0.5007, 0.2378, 0.9981], ["Si", 0.7359, 0.0258, 0.9986], ["Si", 0.5131, 0.7301, 0.0019], ["Si", 0.7243, 0.5194, 0.0045], ["Si", 0.639, 0.6043, 0.5094], ["O", 0.573, 0.0213, 0.6548], ["O", 0.3597, 0.8922, 0.7738], ["O", 0.0342, 0.2507, 0.5349], ["Si", 0.3216, 0.2296, 0.6217], ["O", 0.6567, 0.6218, 0.8277], ["O", 0.8433, 0.3223, 0.7066], ["O", 0.1249, 0.9158, 0.8967], ["O", 0.037, 0.1798, 0.7463], ["O", 0.847, 0.5202, 0.7638], ["O", 0.0946, 0.6143, 0.8787], ["La", 0.0103, 0.7104, 0.5285], ["O", 0.368, 0.5142, 0.5559], ["O", 0.4299, 0.3016, 0.8285], ["La", 0.9026, 0.8888, 0.9098], ["O", 0.9735, 0.2904, 0.953], ["La", 0.681, 0.9212, 0.7189], ["O", 0.2414, 0.2435, 0.4857], ["La", 0.1732, 0.418, 0.5378], ["O", 0.3551, 0.3653, 0.6398], ["O", 0.2137, 0.7462, 0.4913], ["O", 0.5348, 0.0555, 0.8549], ["O", 0.7483, 0.0313, 0.9446], ["La", 0.3641, 0.3438, 0.9069], ["O", 0.6362, 0.3479, 0.7484], ["La", 0.5095, 0.9971, 0.9331], ["O", 0.9711, 0.8266, 0.6389], ["O", 0.7195, 0.2197, 0.4791], ["O", 0.4747, 0.9243, 0.5807], ["O", 0.2916, 0.7018, 0.8414], ["La", 0.9343, 0.0508, 0.7944], ["O", 0.2993, 0.6703, 0.7134], ["La", 0.1686, 0.0899, 0.5298], ["O", 0.8127, 0.2508, 0.7939], ["Si", 0.8054, 0.481, 0.5801], ["La", 0.3739, 0.9659, 0.6989], ["O", 0.156, 0.6402, 0.5761], ["O", 0.7383, 0.5423, 0.6215], ["O", 0.7038, 0.5018, 0.5394], ["La", 0.0362, 0.3984, 0.7498], ["O", 0.8701, 0.8647, 0.4538], ["O", 0.0877, 0.4423, 0.6832], ["O", 0.9581, 0.8369, 0.8037], ["La", 0.4399, 0.3249, 0.7113], ["O", 0.8418, 0.4129, 0.8731], ["O", 0.2673, 0.3422, 0.7664], ["La", 0.7447, 0.1965, 0.6457], ["O", 0.2559, 0.4588, 0.8427], ["O", 0.768, 0.4803, 0.9565], ["O", 0.3834, 0.3656, 0.9869], ["La", 0.8338, 0.223, 0.8997], ["O", 0.279, 0.1472, 0.6628], ["La", 0.0663, 0.1032, 0.6817], ["O", 0.492, 0.2113, 0.9443], ["O", 0.0286, 0.7153, 0.7091], ["Si", 0.1401, 0.046, 0.8702], ["O", 0.3736, 0.8814, 0.4541], ["Si", 0.7589, 0.2602, 0.7454], ["Si", 0.1871, 0.5944, 0.8391], ["La", 0.6582, 0.8943, 0.5341], ["O", 0.2342, 0.519, 0.9507], ["O", 0.5546, 0.544, 0.4736], ["O", 0.8621, 0.8713, 0.5627], ["O", 0.4422, 0.5066, 0.786], ["Si", 0.4289, 0.6671, 0.6874], ["O", 0.5112, 0.5425, 0.6898], ["La", 0.154, 0.8098, 0.7679], ["O", 0.79, 0.746, 0.6934], ["O", 0.6222, 0.6277, 0.9909], ["O", 0.6076, 0.1144, 0.0002], ["O", 0.0017, 0.1082, 0.8738], ["La", 0.5163, 0.4807, 0.6077], ["O", 0.4446, 0.1639, 0.6009], ["La", 0.3627, 0.094, 0.807], ["O", 0.2219, 0.2373, 0.5842], ["Si", 0.3472, 0.4048, 0.8039], ["O", 0.8804, 0.8777, 0.9854], ["O", 0.9345, 0.5385, 0.5667], ["O", 0.7777, 0.0152, 0.8539], ["O", 0.2586, 0.1314, 0.881], ["O", 0.4413, 0.1247, 0.7385], ["La", 0.3437, 0.7242, 0.5581], ["O", 0.3911, 0.6788, 0.6361], ["La", 0.8481, 0.1814, 0.5332], ["O", 0.8776, 0.3773, 0.4503], ["La", 0.6362, 0.6333, 0.9082], ["O", 0.5639, 0.6968, 0.5405], ["O", 0.7345, 0.1242, 0.7259], ["O", 0.3844, 0.3885, 0.4484], ["La", 0.6428, 0.4125, 0.8237], ["O", 0.6046, 0.3325, 0.6576], ["Si", 0.5336, 0.0432, 0.6042], ["O", 0.1525, 0.0141, 0.818], ["O", 0.6637, 0.0775, 0.5801], ["La", 0.8829, 0.6479, 0.8203], ["La", 0.2383, 0.7518, 0.9282], ["O", 0.6094, 0.8473, 0.8792], ["O", 0.049, 0.5303, 0.482], ["La", 0.1494, 0.6125, 0.655], ["Si", 0.6432, 0.9551, 0.8439], ["O", 0.9994, 0.0358, 0.4866], ["O", 0.9301, 0.0606, 0.6153], ["O", 0.4685, 0.7622, 0.952], ["O", 0.5143, 0.7757, 0.7094], ["O", 0.531, 0.4599, 0.8895], ["Si", 0.9621, 0.9232, 0.5975], ["O", 0.1719, 0.9449, 0.7082], ["O", 0.7391, 0.6976, 0.4849], ["O", 0.1081, 0.5938, 0.7949], ["O", 0.1297, 0.1217, 0.9826], ["O", 0.8438, 0.689, 0.8978], ["La", 0.9665, 0.5199, 0.9312], ["La", 0.4795, 0.7239, 0.7958], ["O", 0.804, 0.3321, 0.5871], ["O", 0.5635, 0.9993, 0.4824], ["O", 0.0944, 0.9153, 0.5729], ["O", 0.0453, 0.7211, 0.9605], ["Si", 0.9266, 0.8065, 0.6895], ["La", 0.7367, 0.5232, 0.699], ["O", 0.6376, 0.9006, 0.7946], ["O", 0.91, 0.9414, 0.7122], ["O", 0.3051, 0.951, 0.9621]]}, "definitions": "The barrier for holes is the channel's valence edge less the insulator's, and that for electrons is the insulator's conduction edge less the channel's. By our own rule, the glass's valence edge passes over one filled level for every 20 anions, which in oxides usually puts it 0.2 to 0.7 eV under the highest, and with nitrogen can put it further. Its conduction edge passes over up to as many empty levels that are spread over fewer than ten atoms.", "run_times": ["r²SCAN and HSE06 on the channel's crystal in our DFT code (8 atoms): 26 s on 16 vCPUs (Intel Xeon).", "melt, quench and vibrations of the glass with PET-MAD, 6 runs (98 atoms): 1,743 to 2,119 s each on 4 vCPUs (AMD EPYC).", "r²SCAN relaxation of the glass in our DFT code, 6 runs (98 atoms): 202 to 848 s each on 16 vCPUs (AMD EPYC, Intel Xeon).", "levels of the glass in our DFT code, once with HSE06 and twice with dielectric-dependent PBE0, 6 runs (98 atoms): 207 to 514 s each on 16 vCPUs (AMD EPYC).", "melt and quench of the insulator on the channel with PET-MAD, 10 runs (210 atoms): 507 to 1,157 s each on 16 vCPUs (AMD EPYC, Intel Xeon).", "r²SCAN relaxation of the stack in our DFT code, 10 runs (210 atoms): 143 to 371 s each on 16 vCPUs (AMD EPYC, Intel Xeon)."]}